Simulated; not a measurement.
{"formula": "Fe2GeO5", "space_group": "P-1", "property": "magnetic ground state among collinear orders", "method": {"name": "r²SCAN+U (U = 2.5 eV on Fe)", "program": "dft", "known_error": "On oxides and halides with a U in our tests, it told rightly whether a magnet has a net moment or is an antiferromagnet in 158 of 184, missed measured ordered moments by 0.3 μB on average, and gave an order to 10 of 11 that really have none. Its competing phases and elements may have used one too. Put on one zero, their energies agreed within 0.13 meV per atom in nine of ten, but about one magnetic run in fifty ended in another state."}, "notes": ["The moments are spins alone, and a site's is that within a sphere whose radius is about 0.4 of its atom's shortest bond.", "A label such as Fe1 counts that element's sites, in the structure's order.", "In our tests on oxides, the gap in r²SCAN with a U missed measured ones by 0.5 eV on average, and was about as often too wide as too narrow."], "caution": "Some of these results are doubtful; see the notes after them.", "values": {"magnetic_order": "ferrimagnetic", "kind_of_order_is_decided_in_this_method": true, "net_moment_μB_per_formula_unit": 0.0, "site_moments_μB": {"Fe1": 3.98, "Fe2": -3.98, "Fe3": -3.97, "Fe4": 4.0, "O1": -0.03, "O4": -0.15, "O5": 0.16, "O6": 0.16, "O8": -0.14}, "list_of_orders": [{"order": "the ground state's order (spins opposed in none of the Fe1–Fe4 pairs at 2.99 Å, all of the Fe3–Fe4 pairs at 3.01 Å, none of the Fe2–Fe2 pairs at 3.06 Å, all of the Fe2–Fe4 pairs at 4.06 Å, all at 4.15 Å and all of the Fe1–Fe3 pairs at 4.64 Å)", "energy_meV_per_magnetic_atom": -45}, {"order": "spins opposed in half of the Fe1–Fe4 pairs at 2.99 Å, half of the Fe3–Fe4 pairs at 3.01 Å, all of the Fe2–Fe2 pairs at 3.06 Å, all of the Fe2–Fe4 pairs at 4.06 Å, all at 4.15 Å and all of the Fe1–Fe3 pairs at 4.64 Å", "energy_meV_per_magnetic_atom": -44}, {"order": "spins opposed in none of the Fe1–Fe4 pairs at 2.99 Å, all of the Fe3–Fe4 pairs at 3.01 Å, all of the Fe2–Fe2 pairs at 3.06 Å, all of the Fe2–Fe4 pairs at 4.06 Å, all at 4.15 Å and all of the Fe1–Fe3 pairs at 4.64 Å", "energy_meV_per_magnetic_atom": -44}, {"order": "parallel spins", "energy_meV_per_magnetic_atom": 0}]}, "structure": {"cell": {"a": 5.939, "b": 7.556, "c": 8.384, "alpha": 74.11, "beta": 90.43, "gamma": 78.92}, "sites": [["Fe", "2i", 0.0402, 0.3327, 0.2962], ["Fe", "2i", 0.1348, 0.905, 0.3827], ["Fe", "2i", 0.3308, 0.1131, 0.0795], ["Fe", "2i", 0.4503, 0.7049, 0.6984], ["Ge", "2i", 0.2101, 0.7035, 0.0626], ["Ge", "2i", 0.3163, 0.2889, 0.6662], ["O", "2i", 0.0337, 0.2948, 0.0566], ["O", "2i", 0.0706, 0.2827, 0.5522], ["O", "2i", 0.1378, 0.8775, 0.6301], ["O", "2i", 0.1632, 0.8949, 0.1497], ["O", "2i", 0.2614, 0.4982, 0.7281], ["O", "2i", 0.2591, 0.5014, 0.235], ["O", "2i", 0.3168, 0.1251, 0.3139], ["O", "2i", 0.3733, 0.1047, 0.8519], ["O", "2i", 0.4419, 0.7148, 0.9345], ["O", "2i", 0.4465, 0.7281, 0.4558]], "relaxed_in": "r²SCAN+U (U = 2.5 eV on Fe)", "starting_structure": "a calculated one from the Materials Cloud three-dimensional crystals database, as copied in the data set Massive Atomic Diversity"}, "ground_state": {"method": "r²SCAN+U", "program": "dft", "energy_above_hull_meV_per_atom": 28}, "notes_on_the_results": {"notes": ["By their coarse meshes of k-points, the list's energies can be several meV off.", "Its opposed Fe moments are equal, as in an antiferromagnet, and it counts as ferrimagnetic only because no symmetry relates their sites. Spins are parallel out to 2.98 Å, and opposed in all of the Fe3–Fe4 pairs at 3.02 Å and in none of the Fe2–Fe2 pairs at 3.03 Å. The pairs that O bridges at over 140° are Fe–O–Fe at 4.02 Å (160°) and 4.12 Å (165°), all opposed.", "This is the lowest state found from 50 collinear starts. The list's distances and energies, per Fe, are from rougher runs with fewer k-points, on the structure relaxed from parallel spins. With the two compared states relaxed and with the full k-points, this state lies 48 meV per Fe below parallel spins. In rougher runs, whose k-points may differ, another magnetic order has nearly the lowest one's energy, and a gap in r²SCAN+U that is about 0.3 eV wider. The list leaves out further states, from −43 up."]}}